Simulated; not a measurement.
{"formula": "CoPt3", "space_group": "Pm-3m", "property": "relaxed structure and ground state", "method": {"name": "vdW-DF-cx", "program": "VASP 6.6.1", "in_general": "The crystal is relaxed with density functional theory in VASP, a plane-wave PAW code, using vdW-DF-cx, a nonlocal van der Waals functional, with spin. DFT starts from a learned potential's guess (PET-MAD or PET-OMat) where that lies near the starting structure, and from the starting structure too where the guess goes far. A few collinear magnetic orders are tried wherever a moment survives, and the relaxation keeps the starting symmetry unless such an order lowers it. All this is at 0 K, for perfectly ordered crystals, without zero-point energy, spin–orbit coupling or a Hubbard U. VASP gives the energies, forces and stresses, and our own optimiser moves the atoms and the cell, with the stress corrected for the finite cutoff.", "caveats": ["This functional's exchange is a GGA's, which makes a magnetic insulator's gap far too narrow, or closes it. In our test rev-vdW-DF2 gave NiCl₂ 1.0 eV, where HSE06 gave 4.2."]}, "notes": ["This functional's exchange is a GGA's, which makes a magnetic insulator's gap far too narrow, or closes it. In our test rev-vdW-DF2 gave NiCl₂ 1.0 eV, where HSE06 gave 4.2."], "caution": "Some of these results are doubtful; see the notes after them.", "values": {"volume_Å3_per_atom": 14.16, "density_g_per_cm3": 18.88, "formation_energy_eV_per_atom": -0.048, "band_gap_eV": 0.0, "magnetic_order": "ferromagnetic", "net_spin_moment_μB_per_formula_unit": 2.84, "largest_atomic_spin_moment_μB": 1.96}, "structure": {"cell": {"a": 3.841}, "sites": [["Co", "1a", 0, 0, 0], ["Pt", "3c", 0, 0.5, 0.5]], "relaxed_in": "vdW-DF-cx", "starting_structure": "a measured one from the Crystallography Open Database", "before_relaxation": {"space_group": "Pm-3m", "cell": {"a": 3.831}, "sites": [["Co", "1a", 0, 0, 0], ["Pt", "3c", 0, 0.5, 0.5]]}}, "measured": ["Measured at an unlisted temperature: a = 3.831 Å (Geisler and Martin, Journal of Applied Physics 23, 375, 1952; COD 1524398). The relaxed volume is 0.8% larger."], "notes_on_the_results": {"notes": ["Relaxed CoPt₃: space group Pm-3m, 4 atoms in the primitive cell, 14.16 Å³ per atom, 18.88 g/cm³", "Neighbours: Co has 12 Pt at 2.72 Å [cuboctahedron]. Pt has 4 Co at 2.72 Å and 8 Pt at 2.72 Å [cuboctahedron]. The shortest Co–Co distance is 3.84 Å.", "Formation energy: −0.048 eV per atom, from ferromagnetic hcp Co (space group P6_3/mmc) and fcc Pt (space group Fm-3m).", "Magnetism: ferromagnetic, with a net moment of 2.84 μB per formula unit (μ₀M = 0.583 T). The moments within atomic spheres, whose radii are about 0.4 of each atom's shortest bond and so grow with it, are Co 1.96, Pt 0.32 μB.", "This is the lowest state found from six collinear starts. On the structure relaxed from parallel spins, rougher runs with fewer k-points give the states these energies in meV per Co, by the share of Co–Co pairs that are opposed: 1/3 at 3.84 Å, −22; parallel, 0; all at 3.84 Å, +18.7; 2/3 at 3.84 Å, +54. With each relaxed and with the full k-points, the best other state lies 12.7 meV per Co higher. The list leaves out the state without moments, which lies at +382.", "The list's differences are far larger than the final runs', so its states probably have other fillings of the orbitals, and those differences aren't couplings of the spins.", "Band gap (vdW-DF-cx): none, so it is a metal. The density of states at the Fermi level, averaged over about 0.1 eV, is 1.38 per eV per atom. Its spin polarisation is 39%, in favour of the minority spin."]}, "run_times": {"this_calculation": ["VASP, vdW-DF-cx single point, 11 runs: from 22 s (4 atoms, 5×5×5 k-mesh, spin-polarised, light settings) to 46 min (8 atoms, 1,024 k-points, spin-polarised) on 16 vCPUs, summing to 78 min.", "The learned potential PET-OMat, finite-difference Hessian to precondition DFT's relaxation, 5 runs: from 7 s to 14 s (both of those: 8 atoms) on 4 vCPUs (AMD EPYC), summing to 52 s.", "VASP, vdW-DF-cx relaxation, 6 runs (spin-polarised): from 1.7 min (4 atoms, 500 k-points, 3 steps) to 68 min (8 atoms, 1,024 k-points, 3 steps) on 16 vCPUs, summing to 2.8 h.", "VASP, vdW-DF-cx single point with band energies (4 atoms, 2,048 k-points, bands at 85 k-points, spin-polarised): 2.2 min on 16 vCPUs (AMD EPYC).", "Together these used 66 vCPU-hours."]}}